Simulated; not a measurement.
{"title": "Dissociative adsorption, on Ir(111), with a quarter layer of O in fcc hollows (2×2): Ru(EtCp)₂ dissociates at a C–H bond of an ethyl's CH₃", "sort": "dissociative adsorption", "process": "Steps of this sort occur in chemical vapour and atomic layer deposition. These molecules and this surface are one of many combinations that were calculated for comparison, and need not be a working process.", "equation": "Ru(EtCp)₂ → C₁₄H₁₇Ru* + H*", "notation": "A star marks what is bound to the surface. EtCp is ethylcyclopentadienyl.", "surface": "Ir(111), with a quarter layer of O in fcc hollows (2×2)", "molecules": ["Ru(EtCp)₂, bis(ethylcyclopentadienyl)ruthenium"], "series": [{"series": "on several surfaces: Ru(EtCp)₂ dissociates at a C–H bond of an ethyl's CH₃", "what_changes": "the surface", "here": "Ir(111), with a quarter layer of O in fcc hollows (2×2)"}], "method": {"slab": "The slab was cut from the bulk crystal, with 4 atomic layers. The lowest 2 are held at the bulk's places. The cell has r²SCAN+rVV10's own lattice constants. For this record DFT relaxed all but the 32 held atoms of the slab's 68 (Ir₆₄O₄), in a periodic cell of 10.84 by 10.84 Å at 120° (1.02 nm²) that is 27.5 Å high.", "dft": "Plane-wave PAW DFT in our DFT code, with a cutoff of 570 eV (around which the plane waves fade out), a 3×3 mesh of k-points shifted from Γ by 0.5 and 0.5 of a step, Gaussian smearing of 0.2 eV and a dipole correction. Each gas is one molecule in a box, at the same cutoff. Structures were converged on r²SCAN+rVV10's own forces, to 0.03 eV/Å unless a doubt says otherwise, by our optimiser, in which a learned potential only chooses the next point. Each energy is then a single point with a search for lower electronic states, magnetic ones included. The values in rev-vdW-DF2 and RPBE are such single points on r²SCAN+rVV10's structures, and not those methods' own minima or saddles. RPBE has no dispersion term, so can put a state that dispersion binds, as it does a large adsorbed molecule, far too high.", "search": "Paths were searched with the potential PET-MAD (PET-MAD-S 1.6, learned from r²SCAN without spin), with D3(BJ) added. From 8 choices of reacting atoms it relaxed 224 poses with the bonds half made, tried to climb from 32 of them to saddles, and drove the bonds from 20 other starts, and found 48 paths, repeats included. The choices were of these sorts: with the molecule's H brought to an O atom bonded to three Ir, and its C to an Ir atom bonded to nine Ir; with the molecule's H brought to an O atom bonded to three Ir, and its C to an Ir atom bonded to nine Ir and one O; over one Ir atom; with the molecule's H brought to an Ir atom bonded to nine Ir and one O, and its C to an Ir atom bonded to nine Ir; with the molecule's H brought to an Ir atom bonded to nine Ir, and its C to an Ir atom bonded to nine Ir and one O; with the molecule's H brought to an Ir atom bonded to nine Ir and one O, and its C to an Ir atom bonded to nine Ir and one O. A second learned potential made 181 further searches for saddles and relaxed 200 poses of the adsorbed gas. The path that is given began as the second potential's proposal. 10 of the lowest paths were then tried in DFT. The record gives one that runs downhill from the gas if there is one, and otherwise the lowest, preferring those without side reactions. Each saddle has a negative curvature in DFT, and was followed down on both sides. A lower path, or another reaction altogether, may exist. Any barrier between the gas and the path's start wasn't searched for in DFT.", "zero_point_terms": "They are harmonic, from the vibrations of 9 atoms at and around the reacting bonds, with all the others held. Each is for r²SCAN+rVV10's own states, and needn't suit a method whose value is between others. None is given for a value whose free molecule isn't wholly among those atoms.", "warnings": "The optimiser's points go through the program's interface for dynamics, which can warn of a trajectory's energy whenever the search jumps to an unrelated structure. A real change of electronic state at a given structure shows against its single point, and is then listed as a doubt."}, "known_errors": ["This sort of step missed our check against measurements. Against 10 barriers from the gas to the dissociation of H₂, CH₄ and NH₃ on elemental metals, derived from experiments, r²SCAN+rVV10 was off by 0.34 eV on average (55% of their mean size), and too low in 9. Of 24 differences over 0.3 eV between those cases, r²SCAN+rVV10 had the right sign in 24, and was off by 0.26 eV (35%) on average. Most of the references are for a rigid face, where ours relaxes. That of H₂ on Ru is on the way in from the gas, where ours is a later saddle. No precursor was checked.", "In 97 random steps of this kind, searched with one potential, a second search with twice the tries found a path more than 0.1 eV lower, or one with no barrier, in 16, where barriers averaged 0.9 eV. Three slower ones hadn't ended, and neither search can find a mechanism that wasn't among its routes.", "On our structures, mostly of non-metals, VASP's single points repeated 133 of r²SCAN+rVV10's barriers to 0.008 eV on average (1% of their mean size), and 159 reaction energies to 0.012 eV (1%). A finer k-mesh moved such values by under 0.01 eV on average (under 1%), and by 0.17 eV at most.", "This covered face wasn't tested.", "Energies are electronic ones, extrapolated to no smearing, with no zero-point, thermal or entropy terms and no spin–orbit coupling. They hold for this slab and coverage, and the slab's size wasn't varied for this case."], "doubts": ["Some of these results are doubtful; see the notes after them."], "reacting_bonds": {"site_and_mechanism": "with the molecule's H brought to an Ir atom bonded to nine Ir and one O, and its C to an Ir atom bonded to nine Ir", "bonds_to_break": ["H80–C73"], "pairs_that_the_search_drew_together": ["H80–Ir52", "C73–Ir64"]}, "outcome": "One saddle was found on the path.", "values": [{"quantity": "barrier", "definition": "The energy of the saddle less that of the adsorbed complex. The path itself starts 0.49 eV above the latter, and no barrier between those two was calculated.", "eV": {"r²SCAN+rVV10": 1.02, "rev-vdW-DF2": 1.02, "RPBE": 0.97}, "agreement": "The slab's 2 methods with dispersion span 0.00 eV, or 0% of r²SCAN+rVV10's value.", "zero_point_term_to_add_eV": {"r²SCAN+rVV10": -0.15}}, {"quantity": "saddle's energy from the gas", "definition": "The energy of the saddle less that of the reactants apart. It's negative where the saddle lies below the gas's level.", "eV": {"r²SCAN+rVV10": -0.68, "rev-vdW-DF2": -0.37, "RPBE": 1.45}, "agreement": "The slab's 2 methods with dispersion agree on the sign, and span 0.31 eV, or 46% of r²SCAN+rVV10's value. RPBE, without dispersion, has the opposite sign to r²SCAN+rVV10."}, {"quantity": "reverse barrier", "definition": "The energy of the saddle less that of the path's end.", "eV": {"r²SCAN+rVV10": 0.29, "rev-vdW-DF2": 0.27, "RPBE": 0.25}, "agreement": "The slab's 2 methods with dispersion span 0.02 eV, or 7% of r²SCAN+rVV10's value.", "zero_point_term_to_add_eV": {"r²SCAN+rVV10": -0.02}}, {"quantity": "largest rise", "definition": "Each method's own largest rise from one state to a later one, between the reactants and the products, among the states that it calculated. In r²SCAN+rVV10 it's from the adsorbed complex to the saddle.", "eV": {"r²SCAN+rVV10": 1.02, "rev-vdW-DF2": 1.02, "RPBE": 1.45}, "agreement": "The slab's 2 methods with dispersion span 0.00 eV, or 0% of r²SCAN+rVV10's value.", "zero_point_term_to_add_eV": {"r²SCAN+rVV10": -0.15}}, {"quantity": "adsorption energy", "definition": "The energy of the adsorbed complex less that of the reactants apart. It's negative where the gas binds, before it reacts. Only places near the reacting sites were searched.", "eV": {"r²SCAN+rVV10": -1.7, "rev-vdW-DF2": -1.38, "RPBE": 0.48}, "agreement": "The slab's 2 methods with dispersion agree on the sign, and span 0.32 eV, or 19% of r²SCAN+rVV10's value. RPBE, without dispersion, has the opposite sign to r²SCAN+rVV10."}, {"quantity": "reaction energy", "definition": "The energy of the path's end less that of the reactants apart. It's negative where the step releases energy. The product is the minimum in which this path ends, and may not be the lowest.", "eV": {"r²SCAN+rVV10": -0.97, "rev-vdW-DF2": -0.63, "RPBE": 1.2}, "agreement": "The slab's 2 methods with dispersion agree on the sign, and span 0.34 eV, or 35% of r²SCAN+rVV10's value. RPBE, without dispersion, has the opposite sign to r²SCAN+rVV10."}, {"quantity": "reaction energy to the lowest product found", "definition": "The same equation's energy, to the lowest product of a separate search over sites and conformers, which a learned potential proposed and DFT relaxed. No path to that product was calculated. This case's series take this value. Its route or site, before it relaxed: with the molecule's H brought to an O atom bonded to three Ir, and its C to an Ir atom bonded to nine Ir. In it O65 is bonded to H80, Ir53 and Ir52; C73 is bonded to H81, H82, C72 and Ir54; H80 is bonded to O65.", "eV": {"r²SCAN+rVV10": -1.11, "rev-vdW-DF2": -0.83, "RPBE": 1.04}, "agreement": "The slab's 2 methods with dispersion agree on the sign, and span 0.28 eV, or 25% of r²SCAN+rVV10's value. RPBE, without dispersion, has the opposite sign to r²SCAN+rVV10."}], "rate_constants": {"about": "log₁₀ of rates in s⁻¹ over one saddle at one site, by harmonic transition-state theory. Each takes its method's energies, and r²SCAN+rVV10's quantum vibrations of the atoms that the zero-point terms cover, with those under 50 cm⁻¹ raised to that. The spread is that of the methods with dispersion. It isn't the whole error, since tunnelling, other paths, anharmonic motion and the other atoms' entropy are left out. None is given where a barrier is too low for the theory, or from a molecule that the method binds by under 3kT. They haven't been checked against measurements, and aren't rates of growth or etching.", "tables": [{"of": "From the adsorbed complex over the saddle. The molecule can desorb instead, so this doesn't rank gases by how readily they react.", "rates": [{"celsius": 100, "log10_per_second": {"r²SCAN+rVV10": 0.3, "rev-vdW-DF2": 0.3, "RPBE": null}, "spread_in_decades": 0.0}, {"celsius": 200, "log10_per_second": {"r²SCAN+rVV10": 2.8, "rev-vdW-DF2": 2.9, "RPBE": null}, "spread_in_decades": 0.1}, {"celsius": 300, "log10_per_second": {"r²SCAN+rVV10": 4.5, "rev-vdW-DF2": 4.5, "RPBE": null}, "spread_in_decades": 0.0}, {"celsius": 400, "log10_per_second": {"r²SCAN+rVV10": 5.7, "rev-vdW-DF2": 5.7, "RPBE": null}, "spread_in_decades": 0.0}]}, {"of": "Backwards from the path's end over the saddle.", "rates": [{"celsius": 100, "log10_per_second": {"r²SCAN+rVV10": 9.3, "rev-vdW-DF2": 9.6, "RPBE": 9.9}, "spread_in_decades": 0.3}, {"celsius": 200, "log10_per_second": {"r²SCAN+rVV10": 10.2, "rev-vdW-DF2": 10.4, "RPBE": 10.7}, "spread_in_decades": 0.2}, {"celsius": 300, "log10_per_second": {"r²SCAN+rVV10": 10.7, "rev-vdW-DF2": 11.0, "RPBE": 11.2}, "spread_in_decades": 0.3}, {"celsius": 400, "log10_per_second": {"r²SCAN+rVV10": 11.1, "rev-vdW-DF2": 11.3, "RPBE": 11.5}, "spread_in_decades": 0.2}]}]}, "states": {"about": "All of these are r²SCAN+rVV10's, unless a key names another method. An atom's number is its place in the cell, and a bonded neighbour is any atom within about 1.3 times the sum of the covalent radii, which at a saddle can be a mere contact. Energies count from the surface before the step, with any arriving gas far away. An imaginary wavenumber is from DFT's curvature along a direction that the optimiser's model gave, so its size is a lower limit. Stiff vibrations are the harmonic ones above 1300 cm⁻¹, of the atoms around the reacting bonds alone. Where a molecule has no bound empty level, its LUMO is a state of its box. A d band's centre is taken from 10 eV below the Fermi level to 5 eV above. The dipole is the whole cell's, and is positive where its positive end is on top.", "in_order": [{"state": "the surface before the step", "is": "a minimum", "bonded_neighbours_Å": {"Ir52": "O65 2.02, 9 Ir at 2.58 to 2.84", "Ir64": "9 Ir at 2.68 to 2.71"}, "bader_charges_e": {"Ir52": 0.23, "Ir64": -0.06}, "work_function_eV": 5.76, "d_band_centres_from_the_fermi_level_eV": {"Ir52": -2.59, "Ir64": -2.35}, "dipole_e_Å": -0.08}, {"state": "the arriving gas", "is": "a molecule of RuC₁₄H₁₈", "lengths_Å": {"H80–C73": 1.09}, "bonded_neighbours_Å": {"C73": "H81 1.09, H80 1.09, H82 1.09, C72 1.52", "H80": "C73 1.09"}, "bader_charges_e": {"C73": 0.05, "H80": -0.02}, "homo_lumo_gap_eV": {"r²SCAN+rVV10": 4.26}}, {"state": "the adsorbed complex", "is": "a minimum off the path, the lowest that was found with the gas whole, which may lie at another site", "energy_eV": -1.7, "lengths_Å": {"H80–C73": 1.09, "C75–Ir62": 2.1, "H84–Ir62": 2.41}, "bonded_neighbours_Å": {"Ir62": "C75 2.10, 9 Ir at 2.72 to 2.78", "C73": "H81 1.09, H82 1.09, H80 1.09, C72 1.53", "C75": "H84 1.28, C74 1.47, C76 1.47, Ir62 2.10, Ru69 2.19", "H80": "C73 1.09", "H84": "C75 1.28, Ru69 1.80"}, "bader_charges_e": {"Ir62": 0.09, "C73": 0.04, "C75": -0.19, "H80": 0.01, "H84": 0.06, "sum over the atoms from the gas": 0.4}, "work_function_eV": 3.68, "dipole_e_Å": 1.09, "other_bonds_since_the_reactants": "Ir62–C75 and Ru69–H84 formed"}, {"state": "the path's start", "is": "a minimum", "energy_eV": -1.21, "lengths_Å": {"H80–C73": 1.13, "H80–Ir52": 2.94, "C73–Ir64": 2.91}}, {"state": "the saddle", "is": "a saddle", "energy_eV": -0.68, "lengths_Å": {"H80–C73": 1.59, "H80–Ir52": 2.2, "C73–Ir64": 2.26}, "imaginary_wavenumber_per_cm": 828, "stiff_vibrations_per_cm": [1307, 1437, 1467, 1962, 3010, 3055, 3065, 3122], "bonded_neighbours_Å": {"Ir52": "O65 2.04, 9 Ir at 2.60 to 2.86", "Ir64": "H80 1.63, C73 2.26, 9 Ir at 2.72 to 2.81", "C73": "H81 1.09, H82 1.09, C72 1.52, Ir64 2.26", "H80": "Ir64 1.63"}, "bader_charges_e": {"Ir52": 0.22, "Ir64": 0.03, "C73": -0.13, "H80": 0.04, "sum over the atoms from the gas": 0.23}, "work_function_eV": 4.47, "dipole_e_Å": 0.65}, {"state": "the path's end", "is": "a minimum", "energy_eV": -0.97, "lengths_Å": {"H80–C73": 2.3, "H80–Ir52": 1.81, "C73–Ir64": 2.14}, "stiff_vibrations_per_cm": [1302, 1347, 1437, 1464, 2996, 3036, 3064, 3097], "bonded_neighbours_Å": {"Ir52": "H80 1.81, O65 2.05, 9 Ir at 2.63 to 2.83", "Ir64": "H80 1.87, C73 2.14, 9 Ir at 2.69 to 2.83", "C73": "H81 1.09, H82 1.09, C72 1.53, Ir64 2.14", "H80": "Ir52 1.81, Ir64 1.87, Ir63 1.87"}, "bader_charges_e": {"Ir52": 0.25, "Ir64": 0.1, "C73": -0.11, "H80": -0.11, "sum over the atoms from the gas": 0.04}, "work_function_eV": 4.5, "dipole_e_Å": 0.63, "other_bonds_since_the_reactants": "Ir63–H80 and Ir64–H80 formed"}]}, "structures": {"about": "Positions in Å of the reacting groups and the atoms that hold them, with the vacuum along +z. The slab is periodic in its plane, so two bonded atoms may be printed a cell apart. The minima and saddles are r²SCAN+rVV10's.", "the path's start": "Ir52 1.37 3.84 12.62; Ir63 0.07 1.59 12.64; Ir64 -1.34 3.91 12.59; Ru69 -4.07 3.48 17.79; C70 -2.44 4.64 18.69; C71 -2.62 5.12 17.35; C72 -1.60 5.17 16.25; C73 -1.48 3.85 15.49; C74 -3.96 5.61 17.25; C75 -4.59 5.46 18.52; C76 -3.65 4.86 19.41; H77 -1.53 4.22 19.08; H78 -1.88 5.96 15.55; H79 -0.63 5.45 16.66; H80 -0.81 4.01 14.60; H81 -2.46 3.50 15.18; H82 -0.99 3.06 16.06; H83 -4.39 6.03 16.35; H84 -5.60 5.75 18.76; H85 -3.82 4.62 20.45; C86 -5.39 1.85 18.38; C87 -5.81 2.35 17.10; C88 -7.17 2.89 16.77; C89 -7.15 4.05 15.78; C90 -4.73 2.14 16.19; C91 -3.65 1.52 16.89; C92 -4.06 1.34 18.25; H93 -5.98 1.86 19.28; H94 -7.78 2.08 16.36; H95 -7.66 3.21 17.69; H96 -6.71 3.71 14.81; H97 -6.52 4.87 16.13; H98 -8.15 4.41 15.57; H99 -4.73 2.41 15.15; H100 -2.71 1.22 16.46; H101 -3.47 0.90 19.03", "the saddle": "Ir52 1.38 3.84 12.66; Ir63 0.07 1.55 12.63; Ir64 -1.36 3.91 12.72; Ru69 -3.51 3.51 17.69; C70 -1.67 4.48 18.39; C71 -1.94 4.99 17.08; C72 -1.07 4.91 15.86; C73 -1.60 3.80 14.96; C74 -3.23 5.61 17.13; C75 -3.73 5.53 18.46; C76 -2.76 4.82 19.24; H77 -0.77 3.95 18.68; H78 -1.10 5.87 15.34; H79 -0.03 4.73 16.14; H80 -0.36 3.66 13.99; H81 -2.69 3.85 14.91; H82 -1.34 2.81 15.34; H83 -3.72 6.09 16.29; H84 -4.67 5.93 18.82; H85 -2.84 4.59 20.30; C86 -4.94 2.08 18.48; C87 -5.44 2.58 17.23; C88 -6.76 3.26 17.02; C89 -6.77 4.24 15.85; C90 -4.50 2.21 16.22; C91 -3.43 1.48 16.83; C92 -3.70 1.40 18.23; H93 -5.41 2.20 19.44; H94 -7.52 2.49 16.86; H95 -7.04 3.79 17.94; H96 -6.60 3.69 14.90; H97 -5.99 4.99 15.93; H98 -7.74 4.73 15.75; H99 -4.59 2.43 15.17; H100 -2.58 1.06 16.31; H101 -3.08 0.92 18.97", "the path's end": "Ir52 1.40 3.87 12.65; Ir63 0.06 1.54 12.65; Ir64 -1.39 3.92 12.75; Ru69 -3.44 3.49 17.70; C70 -1.56 4.44 18.30; C71 -1.90 4.98 17.03; C72 -1.12 4.92 15.75; C73 -1.75 3.86 14.85; C74 -3.19 5.61 17.16; C75 -3.61 5.50 18.52; C76 -2.60 4.77 19.23; H77 -0.65 3.91 18.53; H78 -1.15 5.90 15.28; H79 -0.07 4.69 15.95; H80 0.06 3.14 13.63; H81 -2.83 3.93 14.94; H82 -1.46 2.86 15.19; H83 -3.72 6.10 16.36; H84 -4.52 5.90 18.94; H85 -2.62 4.52 20.28; C86 -4.89 2.08 18.50; C87 -5.39 2.56 17.25; C88 -6.70 3.24 17.02; C89 -6.72 4.21 15.85; C90 -4.45 2.16 16.25; C91 -3.38 1.45 16.88; C92 -3.66 1.40 18.28; H93 -5.37 2.22 19.46; H94 -7.46 2.46 16.85; H95 -7.00 3.76 17.93; H96 -6.52 3.67 14.90; H97 -5.94 4.97 15.94; H98 -7.69 4.70 15.74; H99 -4.53 2.37 15.19; H100 -2.53 1.02 16.37; H101 -3.04 0.92 19.03"}, "notes_on_the_results": {"doubts": ["The path's start lies 0.49 eV above the adsorbed complex. No path up to it was converged, so a higher saddle may lie there. Or a much easier way may start from that complex."]}, "run_times": ["search for the step's paths with the learned potential PET-MAD and D3(BJ) (101 atoms): 2,823 s on 16 vCPUs (AMD EPYC).", "first guesses at the step's saddles with the learned potential PET-MAD and D3(BJ) (101 atoms): 494 s on 16 vCPUs (AMD EPYC).", "searches for saddles and their ends with a learned potential, and not DFT, 3 runs (101 atoms): 20 to 77 s each on one shared H100.", "turning groups about their bonds, with no energies: 3 s on 4 vCPUs (AMD EPYC).", "relaxations with a learned potential, and not DFT, 2 runs (101 atoms): 32 to 64 s each on one shared H100.", "checks of the proposed structures with the learned potential PET-MAD and D3(BJ), 2 runs (101 atoms): 31 to 439 s each on 8 vCPUs (AMD EPYC).", "r²SCAN+rVV10 relaxation in our DFT code, with the learned potential PET-MAD choosing the steps, 9 runs (68 to 101 atoms): 105 to 1,000 s each on 16 vCPUs (AMD EPYC, Intel Xeon).", "r²SCAN+rVV10 single point in our DFT code, with a search for lower electronic states, 12 runs (68 to 101 atoms): 637 to 3,517 s each on 16 vCPUs (AMD EPYC, Intel Xeon).", "r²SCAN+rVV10 relaxation of a molecule in our DFT code, with the learned potential PET-MAD choosing the steps (33 atoms): 173 s on 16 vCPUs (AMD EPYC).", "r²SCAN+rVV10 single point of a molecule in our DFT code, with a search for lower electronic states (33 atoms): 54 s on 16 vCPUs (AMD EPYC).", "r²SCAN+rVV10 search for saddles and their ends in our DFT code, with the learned potential PET-MAD choosing the steps (101 atoms): 7,372 s on 16 vCPUs (AMD EPYC).", "search for the lowest product with the learned potential PET-MAD and D3(BJ) (101 atoms): 841 s on 16 vCPUs (AMD EPYC).", "rev-vdW-DF2 single point in our DFT code, with a search for lower electronic states, 2 runs (68 to 101 atoms): 327 to 698 s each on 16 vCPUs (AMD EPYC).", "RPBE single point in our DFT code, with a search for lower electronic states, 2 runs (68 to 101 atoms): 289 to 755 s each on 16 vCPUs (AMD EPYC).", "rev-vdW-DF2 single point of a molecule in our DFT code, with a search for lower electronic states (33 atoms): 38 s on 16 vCPUs (Intel Xeon).", "RPBE single point of a molecule in our DFT code, with a search for lower electronic states (33 atoms): 30 s on 16 vCPUs (Intel Xeon).", "rev-vdW-DF2 single points on 3 structures in our DFT code, with a search for lower electronic states (101 atoms): 1,894 s on 16 vCPUs (AMD EPYC).", "RPBE single points on 3 structures in our DFT code, with a search for lower electronic states (101 atoms): 2,796 s on 16 vCPUs (AMD EPYC).", "r²SCAN+rVV10 force constants by finite differences in our DFT code, 5 runs (33 to 101 atoms): 234 to 3,702 s each on 16 vCPUs (AMD EPYC)."]}